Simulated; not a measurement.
{"property": "hyperfine couplings of a paramagnetic defect, as ESR and ENDOR would see them", "host": "β-Ga₂O₃", "formula": "Ga2O3", "defect": "Bi on a site of Ga", "symbol": "Bi_Ga", "charge": 1, "spin_S": "1/2", "lies_on": "site 2 of Ga's 2 kinds (6 O at a mean 2.00 Å in the crystal)", "method": "Every coupling is calculated by DFT, and not measured, in the plane-wave PAW program VASP 6.6.1 (a patched build), with the tensors as in Szász, Hornos, Marsman and Gali (Phys. Rev. B 88, 075202). Each is under its method's name: the screened hybrid HSE06; DD-PBE0, an unscreened hybrid with a share of 1/ε∞ = 0.265 of exact exchange (with ε∞ from r²SCAN in our DFT code); the meta-GGA r²SCAN; or the GGA PBEsol. With less exact exchange a trapped carrier tends to spread further. The cell has 170 sites, on r²SCAN's lattice from our DFT code, with the Γ point alone, a cutoff of 405 eV and the PAW files Bi_d, Ga_d_GW and O. The starting structure and the spin came from an earlier search over sites, shapes and spins, in r²SCAN and HSE06 in our DFT code. HSE06 relaxed it at that spin, aiming at forces under 0.05 eV/Å. Each method was then made self-consistent at that one structure and spin, from HSE06's orbitals. The contact term includes VASP's perturbative term for the core's polarisation at O, which VASP finds with a GGA's potential in every method. It leaves out the frozen core's polarisation at Bi and Ga. No quadrupole coupling is given for Bi, as the field gradient there depends too much on the PAW file or on spin–orbit coupling. The calculation is scalar-relativistic, with no spin–orbit coupling, and so has no g shift and no orbital term. It has no vibrations either. Nuclear spins, moments and abundances are from EasySpin's table, after Stone (IAEA INDC(NDS)-0658 and 0650).", "lab_check": "For nuclei other than transition-metal guests' own, the method passed its check against 73 measured couplings of 45 centres: HSE06's median error in a coupling's size was 7%, with 65 within 30%. DD-PBE0's was 7%, r²SCAN's 10% and PBEsol's 19%. HSE06's median error in 16 measured quadrupole couplings' sizes was 8%, and 58 of 71 centres had the point group of their source's model. Signs weren't checked, and many of the measured values were read from abstracts or from others' tables. Another 8 measured centres have no finished calculation.", "known_error": "In tests in HSE06 on a few centres, the largest coupling of the atom with the most spin changed by up to 7% in a cell twice as large (5 centres, in SiC, AlN, Si₃N₄ and HfO₂), by up to 3% with a higher cutoff and finer grids (9 centres), and by under 1% when relaxed further (10). In the first two of those tests, weaker couplings changed by up to 11% and 6%. All of those were at the Γ point. For five more centres in smaller cells of InGaZnO₄, In₂O₃ and ZnO, three of them at a mean-value point, the higher cutoff and finer grids changed none by over 4%. In narrower gaps the spin reaches further, and the errors are larger: for Se⁺ in Si, in PBEsol, 512 sites on a mesh changed the nearest Si's coupling by about 20%, and a weaker one by over a factor of two. Each PAW file was tested on a few small radicals or free ions, against all-electron X2C in PySCF in the same functional, with the coupling's operator by our own code. Each isotope below has VASP's error in a for the worst test with s-like spin, and for the worst with pure p or d spin, whose a comes from polarisation alone, where there was such a test. Those errors are percentages of the all-electron HSE06 value, and a positive one lies on the side away from zero. With p or d spin, much of r²SCAN's and PBEsol's difference from HSE06 in a is this error in the core's treatment, so b and the atoms' spins compare the functionals more fairly. The field gradients weren't tested in that way. Quadrupole couplings of B, Zn, Ga, Ge and In may be somewhat off. Searching 47 defects again, with three times the random moves, found a state that was over 0.1 eV lower at 5 of their 154 stable charges (3%), all in oxides.", "definitions": "Couplings are for H = S·A·I, with the state's whole spin S, and include the sign of the isotope's magnetic moment. The isotropic part a is the contact term. The axial part b is half of the dipolar principal value of largest size, so an axial tensor has a + 2b along its axis and a − b across it. At g = 2, 28.0 MHz splits a line by 1 mT. Vzz is the electric field gradient's principal value of largest size, and η is |Vxx − Vyy|/|Vzz|. In the methods other than HSE06, b and Vzz are from the principal values whose axes lie nearest to HSE06's. An atom's spin is the net spin, in electrons, of all the space that is nearer to it than to any other atom, so a vacancy's is shared among its neighbours. The parts by angular momentum are those within its PAW sphere, which misses much of a diffuse orbital and can take in some of a neighbour's. Places are in Å from the defect's middle. They and the axes are in the Cartesian frame of the primitive cell below. A small v is a vacancy.", "structure_in_HSE06": {"in_words": "One Bi lies on a 6-fold site of Ga, with 6 O at 2.14 to 2.25 Å.", "atoms_as_element_x_y_z_spin": ["Bi 0.00 0.00 0.00 0.22", "O -2.12 0.00 -0.29 0.12", "O 0.44 -1.73 -1.18 0.16", "O 0.43 1.73 -1.18 0.16", "O 2.04 0.00 0.81 0.10", "O -0.13 -1.62 1.55 0.09", "O -0.13 1.62 1.55 0.09"]}, "spin_on_all_atoms_by_element": {"HSE06": {"Bi": 0.21, "Ga": 0.02, "O": 0.76}, "DD-PBE0": {"Bi": 0.22, "Ga": 0.02, "O": 0.76}, "r²SCAN": {"Bi": 0.2, "Ga": 0.04, "O": 0.76}, "PBEsol": {"Bi": 0.19, "Ga": 0.06, "O": 0.75}}, "isotopes": {"²⁰⁹Bi": {"I": "9/2", "γ/2π_MHz/T": 6.962, "Q_barn": -0.516, "natural_abundance_percent": 100.0, "tests_on_radicals": {"with s-like spin": {"all_electron_a_in_HSE06_MHz": 4787, "VASP's_error_percent": {"HSE06": 11, "r²SCAN": 16, "PBEsol": 15}}, "with pure p spin": {"all_electron_a_in_HSE06_MHz": -1416, "VASP's_error_percent": {"HSE06": 11, "r²SCAN": 11, "PBEsol": 9}}, "VASP's_error_in_b_in_HSE06_percent": 3}}, "¹⁷O": {"I": "5/2", "γ/2π_MHz/T": -5.774, "Q_barn": -0.0256, "natural_abundance_percent": 0.038, "tests_on_radicals": {"with s-like spin": {"all_electron_a_in_HSE06_MHz": -275, "VASP's_error_percent": {"HSE06": 3, "r²SCAN": 15, "PBEsol": 6}}, "with pure p spin": {"all_electron_a_in_HSE06_MHz": -58.8, "VASP's_error_percent": {"HSE06": 5, "r²SCAN": 69, "PBEsol": 19}}, "VASP's_error_in_b_in_HSE06_percent": 2}}, "⁶⁹Ga": {"I": "3/2", "γ/2π_MHz/T": 10.248, "Q_barn": 0.171, "natural_abundance_percent": 60.108, "tests_on_radicals": {"with s-like spin": {"all_electron_a_in_HSE06_MHz": 1783, "VASP's_error_percent": {"HSE06": -1, "r²SCAN": -3, "PBEsol": 0}}, "with pure p spin": {"all_electron_a_in_HSE06_MHz": -310, "VASP's_error_percent": {"HSE06": 22, "r²SCAN": 31, "PBEsol": 5}}, "VASP's_error_in_b_in_HSE06_percent": -2}}}, "about_the_shells": "No symmetry was imposed on the runs. The approximate point group has those of the crystal's operations that keep the nearby atoms within 0.07 Å (0.2 Å in a flexible network, if its bonds match), and the main spins and their couplings within 15%, in HSE06 or on a mesh if one was run. Spins and tensors are averaged over it, since the supercell and its k-point often have less symmetry than the defect. Where they split like nuclei by more than that, the group found is too low. A shell is the nuclei of one element that lie about as far from the defect's middle and whose principal values match within about 5% of the largest, by symmetry or by chance. Its values are their mean, and its place, neighbours and axis are those of one of them. Only the defect's own atoms, those with the most spin and the most strongly coupled are given, and none that lies nearly as close to the defect's image in the next cell. The values are for one frozen structure, whose spin can be gathered on fewer atoms than ESR finds. A real centre that hops or tunnels between like distortions shows their average, and one on another of the host's sites may differ.", "approximate_point_group": "Cs", "shells": [{"nucleus": "²⁰⁹Bi", "count": 1, "role": "the defect's own and the one with the most spin in HSE06", "place_Å": "0.00 0.00 0.00", "neighbours": "6 O at 2.14 to 2.25 Å", "spin_on_each_atom": {"HSE06": 0.215, "DD-PBE0": 0.217, "r²SCAN": 0.204, "PBEsol": 0.186}, "spin_in_its_sphere_in_HSE06": {"s": 0.26, "p": -0.041, "d": -0.003}, "isotropic_a_MHz": {"HSE06": 29941, "DD-PBE0": 30268, "r²SCAN": 28730, "PBEsol": 24191}, "axial_b_MHz": {"HSE06": -9.57, "DD-PBE0": -10.0, "r²SCAN": -7.04, "PBEsol": -4.21}, "principal_values_in_HSE06_MHz": [29955, 29947, 29922]}, {"nucleus": "¹⁷O", "count": 1, "place_Å": "-2.12 0.00 -0.29", "from_the_nearest_atom_with_the_most_spin_Å": 2.14, "neighbours": "2 Ga at 1.84 Å and 1 Bi at 2.14 Å", "spin_on_each_atom": {"HSE06": 0.115, "DD-PBE0": 0.116, "r²SCAN": 0.111, "PBEsol": 0.104}, "spin_in_its_sphere_in_HSE06": {"s": 0.011, "p": 0.096}, "isotropic_a_MHz": {"HSE06": -95.8, "DD-PBE0": -97.2, "r²SCAN": -94.7, "PBEsol": -79.8}, "core's_part_of_a_in_HSE06_MHz": 14.6, "axial_b_MHz": {"HSE06": -19.3, "DD-PBE0": -19.5, "r²SCAN": -18.3, "PBEsol": -16.0}, "principal_values_in_HSE06_MHz": [-134, -76.8, -76.3], "axis_of_b_in_HSE06": "0.99 0.00 0.10", "quadrupole_coupling_eQVzz/h_MHz": {"HSE06": 6.86, "DD-PBE0": 6.84, "r²SCAN": 6.74, "PBEsol": 6.77}, "η_in_HSE06": 0.11}, {"nucleus": "¹⁷O", "count": 2, "place_Å": "0.44 -1.73 -1.18", "from_the_nearest_atom_with_the_most_spin_Å": 2.14, "neighbours": "2 Ga at 1.86 to 1.97 Å and 1 Bi at 2.14 Å", "spin_on_each_atom": {"HSE06": 0.156, "DD-PBE0": 0.157, "r²SCAN": 0.15, "PBEsol": 0.14}, "spin_in_its_sphere_in_HSE06": {"s": 0.009, "p": 0.136}, "isotropic_a_MHz": {"HSE06": -67.0, "DD-PBE0": -68.0, "r²SCAN": -70.2, "PBEsol": -53.3}, "core's_part_of_a_in_HSE06_MHz": 22.3, "axial_b_MHz": {"HSE06": -27.1, "DD-PBE0": -27.3, "r²SCAN": -25.5, "PBEsol": -22.5}, "principal_values_in_HSE06_MHz": [-121, -40.1, -39.7], "axis_of_b_in_HSE06": "-0.28 0.86 0.44", "quadrupole_coupling_eQVzz/h_MHz": {"HSE06": 5.44, "DD-PBE0": 5.43, "r²SCAN": 5.27, "PBEsol": 5.3}, "η_in_HSE06": 0.18}, {"nucleus": "¹⁷O", "count": 1, "place_Å": "2.04 0.00 0.81", "from_the_nearest_atom_with_the_most_spin_Å": 2.2, "neighbours": "3 Ga at 1.89 to 2.13 Å and 1 Bi at 2.20 Å", "spin_on_each_atom": {"HSE06": 0.101, "DD-PBE0": 0.101, "r²SCAN": 0.1, "PBEsol": 0.097}, "spin_in_its_sphere_in_HSE06": {"s": 0.006, "p": 0.088}, "isotropic_a_MHz": {"HSE06": -45.8, "DD-PBE0": -46.4, "r²SCAN": -48.1, "PBEsol": -38.4}, "core's_part_of_a_in_HSE06_MHz": 14.5, "axial_b_MHz": {"HSE06": -17.6, "DD-PBE0": -17.7, "r²SCAN": -17.0, "PBEsol": -15.5}, "principal_values_in_HSE06_MHz": [-80.9, -28.2, -28.2], "axis_of_b_in_HSE06": "0.88 0.00 0.47", "quadrupole_coupling_eQVzz/h_MHz": {"HSE06": -1.85, "DD-PBE0": -1.85, "r²SCAN": -1.75, "PBEsol": -1.77}, "η_in_HSE06": 0.93}, {"nucleus": "¹⁷O", "count": 2, "place_Å": "-0.13 1.62 1.55", "from_the_nearest_atom_with_the_most_spin_Å": 2.25, "neighbours": "3 Ga at 1.89 to 2.12 Å and 1 Bi at 2.25 Å", "spin_on_each_atom": {"HSE06": 0.091, "DD-PBE0": 0.091, "r²SCAN": 0.09, "PBEsol": 0.086}, "spin_in_its_sphere_in_HSE06": {"s": 0.006, "p": 0.079}, "isotropic_a_MHz": {"HSE06": -47.5, "DD-PBE0": -48.1, "r²SCAN": -49.6, "PBEsol": -40.9}, "core's_part_of_a_in_HSE06_MHz": 12.8, "axial_b_MHz": {"HSE06": -15.7, "DD-PBE0": -15.8, "r²SCAN": -15.2, "PBEsol": -13.7}, "principal_values_in_HSE06_MHz": [-79.0, -31.8, -31.7], "axis_of_b_in_HSE06": "0.09 0.79 0.60", "quadrupole_coupling_eQVzz/h_MHz": {"HSE06": -2.06, "DD-PBE0": -2.05, "r²SCAN": -1.95, "PBEsol": -1.96}, "η_in_HSE06": 0.42}, {"nucleus": "⁶⁹Ga", "count": 2, "place_Å": "-3.00 -1.59 -0.56", "from_the_nearest_atom_with_the_most_spin_Å": 3.44, "neighbours": "4 O at 1.81 to 1.85 Å", "spin_on_each_atom": {"HSE06": 0.004, "DD-PBE0": 0.004, "r²SCAN": 0.004, "PBEsol": 0.005}, "spin_in_its_sphere_in_HSE06": {"s": 0.001, "p": 0.001, "d": 0.002}, "isotropic_a_MHz": {"HSE06": 13.8, "DD-PBE0": 13.1, "r²SCAN": 20.6, "PBEsol": 31.7}, "axial_b_MHz": {"HSE06": 2.02, "DD-PBE0": 2.02, "r²SCAN": 2.04, "PBEsol": 2.0}, "principal_values_in_HSE06_MHz": [17.8, 11.9, 11.6], "axis_of_b_in_HSE06": "0.03 1.00 0.09", "quadrupole_coupling_eQVzz/h_MHz": {"HSE06": -25.7, "DD-PBE0": -25.7, "r²SCAN": -25.2, "PBEsol": -25.3}, "η_in_HSE06": 0.77}, {"nucleus": "⁶⁹Ga", "count": 2, "place_Å": "-3.00 3.06 -3.48", "from_the_nearest_atom_with_the_most_spin_Å": 5.52, "neighbours": "6 O at 1.93 to 2.09 Å", "spin_on_each_atom": {"HSE06": 0.001, "DD-PBE0": 0.001, "r²SCAN": 0.001, "PBEsol": 0.001}, "spin_in_its_sphere_in_HSE06": {"s": 0.001}, "isotropic_a_MHz": {"HSE06": 13.6, "DD-PBE0": 13.0, "r²SCAN": 19.5, "PBEsol": 27.4}, "axial_b_MHz": {"HSE06": 0.17, "DD-PBE0": 0.17, "r²SCAN": 0.16, "PBEsol": 0.15}, "principal_values_in_HSE06_MHz": [13.9, 13.4, 13.4], "axis_of_b_in_HSE06": "0.64 -0.58 0.50", "quadrupole_coupling_eQVzz/h_MHz": {"HSE06": 11.9, "DD-PBE0": 12.0, "r²SCAN": 11.5, "PBEsol": 11.4}, "η_in_HSE06": 0.12}, {"nucleus": "⁶⁹Ga", "count": 2, "place_Å": "0.02 -3.16 0.11", "from_the_nearest_atom_with_the_most_spin_Å": 3.16, "neighbours": "6 O at 1.91 to 2.12 Å", "spin_on_each_atom": {"HSE06": -0.001, "DD-PBE0": -0.001, "r²SCAN": -0.001, "PBEsol": 0.001}, "spin_in_its_sphere_in_HSE06": {"s": -0.001, "p": -0.001, "d": 0.001}, "isotropic_a_MHz": {"HSE06": -13.2, "DD-PBE0": -13.6, "r²SCAN": -9.06, "PBEsol": 0.58}, "axial_b_MHz": {"HSE06": 0.28, "DD-PBE0": 0.28, "r²SCAN": 0.31, "PBEsol": 0.41}, "principal_values_in_HSE06_MHz": [-13.6, -13.3, -12.6], "axis_of_b_in_HSE06": "-0.38 -0.55 0.74", "quadrupole_coupling_eQVzz/h_MHz": {"HSE06": 4.6, "DD-PBE0": 4.62, "r²SCAN": 4.46, "PBEsol": 4.52}, "η_in_HSE06": 0.63}], "agreement_between_methods": {"about": "Each is against HSE06. The overlap is 1 − Σ|s − s′|/Σ(|s| + |s′|) over all atoms, and is 1 where their spins are the same. The counts and the mean are over the shells above that have a principal value of 5 MHz or more in HSE06, and the mean is of the changes' sizes, in the principal value whose axis lies nearest to that of HSE06's largest. DD-PBE0 has nearly HSE06's share of exact exchange in this host, so their agreement is little test.", "DD-PBE0": {"overlap_of_the_atoms'_spins": 1.0, "shells_with_the_same_sign_of_a": "8 of 8", "same_strongest_shell": true, "mean_change_in_the_largest_principal_value_percent": 2}, "r²SCAN": {"overlap_of_the_atoms'_spins": 0.97, "shells_with_the_same_sign_of_a": "8 of 8", "same_strongest_shell": true, "mean_change_in_the_largest_principal_value_percent": 15}, "PBEsol": {"overlap_of_the_atoms'_spins": 0.91, "shells_with_the_same_sign_of_a": "7 of 8", "same_strongest_shell": true, "mean_change_in_the_largest_principal_value_percent": 48}}, "host_crystal": {"space_group": "C2/m", "primitive_cell_Å": ["0.0000 3.0398 0.0000", "-1.3888 0.0000 5.6410", "6.1283 -1.5199 0.0022"], "supercell_matrix": [[-2, -2, -1], [-4, 1, 0], [1, -1, -2]], "nearest_image_Å": 12.6}, "run_times": ["a rough start in PBEsol or PBEsol+U, an HSE06 relaxation, and the couplings in HSE06 and then in the three other methods, in VASP (170 atoms): 7,669 s on 32 vCPUs (AMD EPYC)."]}